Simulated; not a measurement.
{"material": "amorphous SiO₂/largely crystalline HfO₂ with an oxide layer of 75% B and 25% Tm", "family": "dipole layers between amorphous silica and largely crystalline hafnia", "design": {"dopant": "Tm", "codopant": "B", "share": 75}, "added_cations_1e14_per_cm2": {"B": 5.44, "Tm": 1.81}, "method": "Learned potentials made this structure. NEP89 quenched the two films, and PET-MAD relaxed them, and then, with every mass set to 25 u, melted the middle of the stack at 5000 K, held it at 3200 K for 4.5 ps, cooled it to 1400 K in 9 ps and then to 100 K, and relaxed it. r²SCAN in our DFT code at 500 eV (PAW, Γ point, dipole correction) then relaxed it for up to 12 steps, towards 0.12 eV/Å. Atoms tagged 0 stayed where the potentials put them, and those tagged 2 moved as one body. The undoped stacks' and crystalline oxides' values were calculated beforehand in our DFT code, with the same PAW files. A threshold shift is the vacuum step of a blank, which is the same stack with a layer of HfO₂, less this stack's. The learned potential is poor for open 4f shells, so it melted Lu in place of Tm, and only the DFT relaxation tells the two apart. There Tm is trivalent, with its 4f electrons held in the core, so their levels are left out of the gap.", "check_against_measurements": "This method missed its check: for six elements, differences between mean shifts were 0.32 V off, where 0.25 was allowed and predicting no change gives 0.44. That supports a large change's direction, and not its size. The other quantities are unchecked. No measured shift was compared for B. No measured shift was compared for Tm.", "limits": "There is no silicon channel, gate metal or fixed charge, and the layer was put at the interface by hand. The potentials have no explicit long-range electrostatics. PET-MAD's energies favour large dipoles more than r²SCAN's do, so it probably exaggerates differences between layers. The slab's free faces can set its gap. The melt's height is fixed by an assumed volume for each oxide, which the added thickness mostly repeats.", "note": "This is one small glass. Its step scatters from glass to glass by 0.6 to 1.2 V, depending on the layer, so only the mean of many is a prediction. A state's shares are as our DFT code divides it among the atoms, and another division would give other shares.", "caution": "Some of these results are doubtful; see the notes after them.", "zero_of_the_shifts": "The blank only adds HfO₂ to HfO₂, which should shift nothing, yet its vacuum step lies 0.26 ± 0.05 V from that of the stack with no layer, for an unknown cause. So the zero of these shifts is unsure by about that much, and those from the blank were mostly more negative than the measured ones. This layer's mean shift is negative from the blank and positive from the stack with no layer, so the calculation doesn't show which way it moves a threshold.", "threshold_shift_of_all_cells_V": {"mean": -0.228, "standard_error": 0.086, "cells": 127, "mean_from_the_stack_with_no_layer": 0.036}, "r2SCAN": {"vacuum_step_hafnia_less_silica_eV": -3.608, "slab_gap_eV": 2.689, "highest_filled_state_shares": {"O": 0.95, "Si": 0.02, "Hf": 0.0, "B": 0.01, "Tm": 0.02}, "lowest_empty_state_shares": {"O": 0.41, "Si": 0.0, "Hf": 0.59, "B": 0.0, "Tm": 0.0}, "threshold_shift_V": 2.186, "largest_force_left_eV_per_angstrom": 0.1, "dopants": {"B": {"effective_coordination_number": 2.94, "oxygen_bond_angstrom": 1.371, "share_of_its_oxygens_on_Si": 0.33, "share_of_its_oxygens_on_Hf": 0.4}, "Tm": {"effective_coordination_number": 4.87, "oxygen_bond_angstrom": 2.197, "share_of_its_oxygens_on_Si": 0.55, "share_of_its_oxygens_on_Hf": 0.27}}, "Si_O_Si_bridges": 42, "oxygens_on_one_Si": 12, "O_O_bonds": 0}, "structure_from_the_learned_potentials": {"cell_angstrom": [10.5, 10.5, 29.0], "elements": "O O Si O O O O O O Si Si O Si Si Si O O O Si O O O Si O O O Si Si O O Si O O O Si O Si O O Si O O O O O Si O Si O Si Si O O Si Si Si O O O O O Si O O O O Si Si O O O O Hf Hf O Hf O O Hf O Hf O O Hf Hf O Hf O Hf O O O O O O Hf O O O O O Hf O Hf O O Hf Hf O O Hf O O O O O O O O O Hf O O O O Hf O O Hf Hf Hf O O Hf O Hf Hf O O O O O Hf O B O B O O O O O O B B O O O O Tm O Tm B B", "tags": "10000100011111010100010000011110100100011101110110011100100100010010101011121212111122212122221111112211112121212221212212112212111122222222112211111111111111111111", "positions_angstrom": [[5.442, 4.35, 10.232], [2.27, 1.735, 8.448], [4.449, 5.534, 6.25], [8.019, 7.15, 5.258], [8.524, 3.012, 6.482], [10.133, 5.625, 10.358], [5.318, 6.712, 5.509], [0.569, 9.319, 8.698], [6.514, 10.289, 7.748], [3.043, 0.794, 9.578], [2.954, 7.426, 11.825], [5.765, 8.514, 9.687], [2.697, 1.436, 12.413], [3.068, 0.037, 15.189], [6.81, 8.898, 8.565], [9.025, 10.009, 13.44], [5.598, 1.404, 5.885], [8.324, 9.061, 9.187], [6.651, 0.181, 6.15], [6.735, 7.722, 7.456], [9.37, 0.597, 7.901], [4.301, 1.457, 12.595], [8.494, 4.187, 7.595], [1.124, 5.967, 8.373], [9.398, 8.479, 6.949], [2.342, 7.92, 7.227], [1.857, 1.486, 6.86], [9.574, 4.094, 10.214], [4.542, 1.257, 10.01], [1.966, 4.544, 10.552], [6.583, 3.966, 11.341], [7.057, 4.287, 8.295], [1.316, 2.505, 18.214], [2.818, 5.676, 6.156], [5.484, 4.293, 8.64], [8.259, 8.121, 17.637], [4.62, 2.615, 6.383], [8.17, 0.663, 5.713], [8.886, 5.684, 7.179], [5.517, 8.768, 11.261], [2.323, 0.568, 13.764], [6.246, 7.585, 12.092], [1.88, 10.378, 6.628], [3.912, 8.735, 11.514], [0.136, 2.053, 14.063], [1.195, 5.866, 9.976], [4.791, 5.529, 7.846], [1.106, 5.028, 16.487], [6.074, 10.257, 11.567], [1.972, 9.331, 7.862], [1.638, 6.504, 6.907], [8.106, 4.143, 10.852], [2.151, 2.943, 12.273], [5.417, 6.328, 12.784], [9.27, 1.555, 6.578], [6.573, 7.714, 5.836], [1.928, 7.16, 10.581], [0.367, 1.914, 6.301], [4.869, 4.063, 5.65], [6.469, 2.371, 11.584], [4.868, 2.918, 7.984], [9.285, 6.987, 6.296], [3.149, 9.836, 8.854], [6.271, 4.934, 12.602], [9.59, 3.572, 8.623], [6.321, 9.27, 5.363], [5.381, 1.204, 11.418], [9.541, 9.507, 8.205], [2.24, 0.722, 11.008], [3.066, 2.214, 6.063], [0.101, 3.153, 11.06], [0.346, 6.641, 5.905], [4.578, 4.037, 19.678], [8.397, 4.013, 19.643], [9.799, 8.274, 19.839], [3.007, 0.615, 22.205], [7.888, 10.458, 17.783], [8.257, 9.706, 21.726], [4.752, 9.494, 19.643], [6.505, 7.302, 23.74], [10.138, 1.475, 18.326], [10.091, 2.922, 19.937], [4.634, 2.708, 18.151], [6.419, 1.695, 18.282], [10.006, 5.862, 22.216], [3.003, 4.488, 23.69], [8.26, 3.198, 23.313], [1.846, 4.856, 17.977], [4.758, 8.449, 23.31], [10.148, 5.632, 16.844], [1.258, 6.978, 21.924], [4.755, 1.733, 21.92], [4.757, 6.981, 21.922], [3.004, 9.739, 23.673], [3.025, 0.222, 20.056], [8.153, 9.439, 19.591], [1.21, 10.481, 18.183], [10.272, 1.574, 16.272], [8.33, 2.518, 18.255], [9.785, 0.271, 19.984], [10.005, 7.301, 23.739], [3.007, 5.862, 22.216], [2.936, 5.503, 20.11], [1.332, 3.957, 19.715], [4.875, 0.209, 18.105], [10.112, 5.467, 19.979], [6.506, 5.865, 22.213], [3.004, 1.387, 18.274], [10.01, 2.048, 23.733], [4.376, 7.549, 17.111], [8.257, 8.452, 23.311], [0.898, 3.691, 15.643], [8.262, 4.457, 21.733], [1.261, 1.732, 21.914], [1.252, 9.704, 21.726], [6.571, 0.389, 20.066], [6.509, 9.744, 23.682], [6.565, 2.835, 16.371], [4.762, 9.705, 21.727], [10.011, 4.49, 23.691], [1.251, 9.161, 19.602], [3.007, 2.045, 23.74], [6.353, 8.237, 19.378], [2.986, 2.861, 20.031], [4.752, 4.454, 21.734], [4.756, 3.198, 23.315], [7.827, 5.749, 18.76], [6.507, 4.491, 23.684], [2.998, 6.615, 18.244], [6.256, 6.969, 17.642], [9.688, 6.752, 18.417], [6.482, 3.261, 19.818], [8.255, 6.981, 21.922], [10.009, 0.613, 22.206], [6.507, 2.051, 23.736], [1.257, 8.448, 23.311], [6.507, 0.616, 22.208], [3.009, 7.298, 23.742], [10.006, 9.742, 23.681], [8.258, 1.732, 21.92], [3.177, 8.225, 19.565], [4.993, 5.677, 18.622], [1.259, 3.197, 23.312], [1.257, 4.453, 21.731], [7.867, 9.314, 16.81], [2.006, 9.373, 15.511], [1.399, 3.536, 11.299], [8.694, 9.533, 15.675], [3.111, 1.214, 16.252], [4.022, 6.185, 11.931], [1.136, 7.521, 18.326], [4.519, 9.695, 15.051], [6.459, 8.953, 16.401], [5.892, 9.535, 15.243], [0.249, 2.503, 15.301], [2.197, 7.654, 13.198], [5.074, 6.73, 14.288], [6.639, 5.357, 16.319], [2.218, 6.123, 16.054], [0.154, 0.037, 14.628], [6.755, 9.942, 14.296], [3.273, 7.573, 14.976], [6.606, 4.092, 16.302], [8.141, 9.808, 14.381]]}, "structure_after_r2SCAN": {"cell_angstrom": [10.5, 10.5, 29.0], "elements": "O O Si O O O O O O Si Si O Si Si Si O O O Si O O O Si O O O Si Si O O Si O O O Si O Si O O Si O O O O O Si O Si O Si Si O O Si Si Si O O O O O Si O O O O Si Si O O O O Hf Hf O Hf O O Hf O Hf O O Hf Hf O Hf O Hf O O O O O O Hf O O O O O Hf O Hf O O Hf Hf O O Hf O O O O O O O O O Hf O O O O Hf O O Hf Hf Hf O O Hf O Hf Hf O O O O O Hf O B O B O O O O O O B B O O O O Tm O Tm B B", "tags": "10000100011111010100010000011110100100011101110110011100100100010010101011121212111122212122221111112211112121212221212212112212111122222222112211111111111111111111", "positions_angstrom": [[5.402, 4.37, 10.233], [2.27, 1.735, 8.448], [4.449, 5.534, 6.25], [8.019, 7.15, 5.258], [8.524, 3.012, 6.482], [10.039, 5.6, 10.34], [5.318, 6.712, 5.509], [0.569, 9.319, 8.698], [6.514, 10.289, 7.748], [2.987, 0.786, 9.582], [2.855, 7.446, 11.744], [5.802, 8.518, 9.736], [2.478, 1.335, 12.408], [2.479, -0.175, 15.128], [6.81, 8.898, 8.565], [8.399, 9.758, 13.475], [5.598, 1.404, 5.885], [8.326, 9.055, 9.186], [6.651, 0.181, 6.15], [6.735, 7.722, 7.456], [9.37, 0.597, 7.901], [4.072, 1.315, 12.685], [8.494, 4.187, 7.595], [1.124, 5.967, 8.373], [9.398, 8.479, 6.949], [2.342, 7.92, 7.227], [1.857, 1.486, 6.86], [9.469, 4.07, 10.22], [4.435, 1.311, 10.099], [1.849, 4.509, 10.614], [6.471, 3.994, 11.404], [7.057, 4.287, 8.295], [0.536, 2.244, 18.181], [2.818, 5.676, 6.156], [5.484, 4.293, 8.64], [7.552, 7.849, 17.671], [4.62, 2.615, 6.383], [8.17, 0.663, 5.713], [8.886, 5.684, 7.179], [5.436, 8.798, 11.282], [1.942, 0.433, 13.683], [6.077, 7.643, 12.23], [1.88, 10.378, 6.628], [3.813, 8.746, 11.447], [-0.345, 1.836, 14.03], [1.11, 5.826, 9.965], [4.791, 5.529, 7.846], [0.384, 4.861, 16.446], [5.96, 10.293, 11.62], [1.972, 9.331, 7.862], [1.638, 6.504, 6.907], [8.002, 4.085, 10.89], [1.976, 2.864, 12.326], [5.239, 6.359, 12.841], [9.27, 1.555, 6.578], [6.573, 7.714, 5.836], [1.834, 7.144, 10.527], [0.367, 1.914, 6.301], [4.869, 4.063, 5.65], [6.24, 2.434, 11.778], [4.868, 2.918, 7.984], [9.285, 6.987, 6.296], [3.149, 9.836, 8.854], [6.151, 5.002, 12.646], [9.59, 3.572, 8.623], [6.321, 9.27, 5.363], [5.216, 1.219, 11.53], [9.541, 9.507, 8.205], [2.097, 0.686, 10.961], [3.066, 2.214, 6.063], [-0.035, 3.129, 11.099], [0.346, 6.641, 5.905], [3.788, 3.755, 19.654], [7.611, 3.718, 19.616], [9.034, 7.972, 19.873], [2.209, 0.292, 22.191], [7.197, 10.194, 17.789], [7.459, 9.383, 21.712], [3.988, 9.189, 19.613], [5.708, 6.978, 23.726], [9.351, 1.202, 18.251], [9.301, 2.623, 19.89], [3.85, 2.441, 18.135], [5.63, 1.42, 18.266], [9.209, 5.539, 22.202], [2.205, 4.165, 23.676], [7.462, 2.874, 23.299], [1.047, 4.642, 17.967], [3.96, 8.126, 23.296], [9.432, 5.502, 16.764], [0.46, 6.655, 21.91], [3.958, 1.41, 21.905], [3.96, 6.657, 21.908], [2.207, 9.416, 23.659], [2.233, -0.073, 20.039], [7.4, 9.148, 19.581], [0.426, 10.21, 18.14], [9.558, 1.37, 16.208], [7.535, 2.261, 18.208], [9.033, -0.017, 19.967], [9.208, 6.977, 23.725], [2.209, 5.538, 22.202], [2.147, 5.211, 20.102], [0.539, 3.675, 19.677], [4.103, -0.068, 18.105], [9.329, 5.162, 19.97], [5.708, 5.542, 22.199], [2.215, 1.109, 18.251], [9.213, 1.725, 23.719], [3.663, 7.332, 17.172], [7.459, 8.129, 23.297], [0.184, 3.506, 15.646], [7.464, 4.134, 21.719], [0.463, 1.409, 21.9], [0.455, 9.381, 21.712], [5.786, 0.085, 20.06], [5.711, 9.421, 23.668], [5.736, 2.463, 16.338], [3.964, 9.382, 21.713], [9.214, 4.167, 23.676], [0.463, 8.908, 19.586], [2.209, 1.722, 23.726], [5.598, 7.946, 19.376], [2.194, 2.579, 20.014], [3.955, 4.131, 21.72], [3.958, 2.874, 23.3], [7.079, 5.458, 18.726], [5.71, 4.168, 23.67], [2.245, 6.37, 18.254], [5.529, 6.679, 17.624], [8.952, 6.481, 18.413], [5.694, 2.969, 19.809], [7.458, 6.658, 21.908], [9.211, 0.29, 22.192], [5.709, 1.728, 23.722], [0.459, 8.125, 23.297], [5.709, 0.292, 22.194], [2.212, 6.975, 23.728], [9.208, 9.419, 23.667], [7.46, 1.409, 21.906], [2.397, 7.944, 19.59], [4.234, 5.434, 18.665], [0.462, 2.874, 23.298], [0.459, 4.13, 21.717], [7.196, 9.035, 16.818], [1.389, 9.158, 15.375], [1.26, 3.497, 11.339], [8.057, 9.256, 15.716], [2.391, 0.95, 16.257], [3.908, 6.202, 11.904], [0.376, 7.284, 18.333], [3.911, 9.471, 15.112], [5.806, 8.676, 16.418], [5.275, 9.294, 15.27], [-0.386, 2.297, 15.267], [2.027, 7.656, 13.085], [4.736, 6.7, 14.338], [5.783, 4.984, 16.354], [1.554, 5.919, 16.046], [-0.419, -0.178, 14.558], [6.14, 9.761, 14.358], [2.771, 7.344, 14.966], [5.761, 3.723, 16.281], [7.519, 9.568, 14.429]]}, "notes_on_the_results": {"known_limit": "Where our DFT code holds a lanthanide's 4f shell in the core, it uses pslibrary's PAW files with an added f projector. That projector was set by agreement with VASP, so a repeat in VASP isn't wholly independent. "}, "run_times": ["melt and quench of 2 cells with the learned potential PET-MAD, 64 runs (164 atoms): 2,099 to 4,952 s each on 4 vCPUs (AMD EPYC, Intel Xeon).", "r²SCAN relaxation in our DFT code, 128 runs (164 atoms): 104 to 811 s each on 16 vCPUs (AMD EPYC, Intel Xeon).", "HSE06 single point in our DFT code, 4 runs (164 atoms): 453 to 1,046 s each on 16 vCPUs (AMD EPYC, Intel Xeon)."]}